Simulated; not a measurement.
{"formula": "CsLaMnS3", "space_group": "Cmcm", "property": "Bader charges", "method": {"name": "r²SCAN+rVV10, with Bader's analysis of the density", "program": "our DFT code", "known_error": "In our tests on over 100 crystals, our DFT code's and VASP's mean charges of an element differed by 0.01 e in the median, and by about 0.3 e at most, in perchlorates, where our DFT code's match a calculation with all the electrons."}, "notes": ["A Bader charge is not an oxidation state: in a salt it's usually smaller, and in an alloy it also counts how the atoms share the space.", "Our own script averages the atoms' charges, and gives any maximum of the density on a bond between two like atoms of a non-metal or metalloid to those atoms.", "The remaining notes are on the crystal's structure and ground state.", "Without a U, the gap in r²SCAN+rVV10 of a compound with moments on an open d shell can be several times too narrow.", "r²SCAN+rVV10 can choose the wrong magnetic order, or give one to a crystal that really has none."], "structure": {"cell": {"a": 4.226, "b": 15.056, "c": 11.248}, "sites": [["Cs", "4c", 0, 0.2614, 0.25], ["La", "4a", 0, 0, 0], ["Mn", "4c", 0, 0.5389, 0.25], ["S", "4c", 0, 0.9523, 0.25], ["S", "8f", 0, 0.3807, 0.5698]], "relaxed_in": "r²SCAN+rVV10", "starting_structure": "a calculated one from the Open Quantum Materials Database"}, "values": {"mean_charges_e": {"Cs": 0.82, "La": 1.9, "Mn": 1.13, "S": -1.28}, "mean_basin_volumes_Å3": {"Cs": 38.6, "La": 21.1, "Mn": 13.7, "S": 35.0}}, "ground_state": {"method": "r²SCAN+rVV10", "program": "our DFT code", "energy_above_hull_meV_per_atom": 33, "magnetic_order": "antiferromagnetic"}, "run_times": {"this_property": ["Our DFT code, r²SCAN+rVV10 single point with Bader charges (24 atoms, 60 k-points, spin-polarised): 2.2 min on 16 vCPUs (Intel Xeon)."]}}